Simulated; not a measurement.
{"formula": "C12H16Cs2N12O16Zn", "space_group": "C2/m", "property": "Bader charges", "method": {"name": "r²SCAN+rVV10, with Bader's analysis of the density", "program": "our DFT code", "known_error": "In our tests on over 100 crystals, our DFT code's and VASP's mean charges of an element differed by 0.01 e in the median, and by about 0.3 e at most, in perchlorates, where our DFT code's match a calculation with all the electrons."}, "notes": ["Sites are numbered by element in the order of the structure's list, and are given only where an element's atoms differ by 0.05 e or more.", "A Bader charge is not an oxidation state: in a salt it's usually smaller, and in an alloy it also counts how the atoms share the space.", "Our own script averages the atoms' charges, and gives any maximum of the density on a bond between two like atoms of a non-metal or metalloid to those atoms.", "The remaining notes are on the crystal's structure and ground state.", "The gap in r²SCAN+rVV10 is typically 20 to 30% too narrow, by our tests."], "values": {"mean_charges_e": {"Cs": 0.93, "Zn": 1.39, "C": 1.96, "O": -1.26, "N": -1.34, "H": 0.58}, "charges_of_unlike_sites_e": {"C1": 2.02, "C2": 2.02, "C3": 1.94, "C4": 1.94, "N1": -1.3, "N2": -1.31, "N3": -1.36, "N4": -1.35, "H1": 0.62, "H2": 0.54, "H3": 0.54, "H4": 0.64}, "mean_basin_volumes_Å3": {"Cs": 35.9, "Zn": 9.1, "C": 4.0, "O": 17.5, "N": 13.4, "H": 2.0}}, "structure": {"cell": {"a": 11.307, "b": 16.412, "c": 6.831, "beta": 104.55}, "sites": [["Cs", "4i", 0.3326, 0, 0.6688], ["Zn", "2a", 0, 0, 0], ["C", "4g", 0, 0.3073, 0], ["C", "4h", 0, 0.318, 0.5], ["C", "8j", 0.0998, 0.1882, 0.6025], ["C", "8j", 0.1011, 0.1774, 0.0959], ["O", "4g", 0, 0.3817, 0], ["O", "4h", 0, 0.3925, 0.5], ["O", "4i", 0.0601, 0, 0.3169], ["O", "4i", 0.1858, 0, -0.0003], ["O", "8j", 0.1934, 0.1537, 0.7016], ["O", "8j", 0.1974, 0.1431, 0.1877], ["N", "4g", 0, 0.1355, 0], ["N", "4h", 0, 0.1466, 0.5], ["N", "8j", 0.0982, 0.2726, 0.5988], ["N", "8j", 0.0992, 0.2615, 0.0948], ["H", "8j", 0.0334, 0.0488, 0.3778], ["H", "8j", 0.1747, 0.3038, 0.6781], ["H", "8j", 0.1781, 0.2923, 0.1678], ["H", "8j", 0.2111, 0.0484, 0.0847]], "relaxed_in": "r²SCAN+rVV10", "starting_structure": "a measured one from the Crystallography Open Database"}, "ground_state": {"method": "r²SCAN+rVV10", "program": "our DFT code", "energy_above_hull_meV_per_atom": 4, "magnetic_order": "none"}, "notes_on_the_results": {"notes": ["The basins leave out 2% of the cell, where the density is under 0.001 electrons per bohr³."]}, "run_times": {"this_property": ["Our DFT code, r²SCAN+rVV10 single point with Bader charges (59 atoms, 80 k-points): 36 s on 16 vCPUs (AMD EPYC)."]}}